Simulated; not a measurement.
{"formula": "MgSn2O5", "space_group": "Cmcm", "property": "point defect", "of": {"defect": "Li on Mg's site"}, "method": {"name": "HSE06 supercell at one k-point, with the atoms held where r²SCAN left them after a search in PBEsol, and corrected for its size", "program": "VASP 6.6.1, with our DFT code for the band gap and the permittivities, and pydefect 0.10.1 for the correction", "known_error": "Only two deep acceptors' levels were checked, which were 0.06 and 0.13 eV deeper than measured; it binds localised holes less deeply than our study in r²SCAN, by up to 2 eV in the widest gaps."}, "notes": ["Charges from +3 to −1 were calculated, in a supercell of 80 atoms whose images lie 10.2 Å apart. There, at one mean-value k-point, away from Γ, VASP relaxed 14 defect structures with PBEsol, and then, with r²SCAN, the best at each charge that the defect held. A relaxation stops, often at its first step in the second functional, once it is predicted to gain under 4 meV more in the first or 8 meV in the second, and that gain is counted. One that runs out of steps may have up to 50 meV left. The size correction (after Kumagai and Oba) uses a static permittivity of 8.1 to 10.8 by axis.", "This Li has no valence electron left to give once the defect's charge is −1, so at +1 the further holes are on the host's atoms. Only the nearest neighbours are listed, so longer bonds may be left out.", "The remaining notes are on the crystal's structure and ground state.", "The gap in r²SCAN is typically 20 to 30% too narrow, by our tests."], "caution": "Some of these results are doubtful; see the notes after them.", "structure": {"cell": {"a": 3.941, "b": 10.319, "c": 10.214}, "sites": [["Mg", "4c", 0, 0.1877, 0.25], ["Sn", "8f", 0, 0.1356, 0.5666], ["O", "4c", 0, 0.7745, 0.25], ["O", "8f", 0, 0.0516, 0.1151], ["O", "8f", 0, 0.3059, 0.0642]], "relaxed_in": "r²SCAN", "starting_structure": "a calculated one from the Materials Project"}, "values": {"host_band_gap_eV": 3.6, "stable_charges": [1, -1], "further_charges_may_be_stable": true, "transition_levels": [{"charges": "+1/-1", "above_valence_band_eV": 1.39, "below_conduction_band_eV": 2.22}]}, "ground_state": {"method": "r²SCAN", "program": "our DFT code", "energy_above_hull_meV_per_atom": 57, "magnetic_order": "none"}, "notes_on_the_results": {"notes": ["VASP then ran HSE06 on five of the defect's structures and on the perfect cell, with the atoms held. Those are the states that were stable in r²SCAN or might become so, and the hybrid hasn't tested any other charge. The valence-band top is the perfect cell's highest level, moved by r²SCAN's step from its k-point to the true top, and the gap of 3.6 eV is HSE06's by our DFT code. These values leave out spin–orbit coupling, which hardly changes the ground state's gap.", "A charge of +2 isn't counted, since in r²SCAN the last carrier at +2 lies on the host, and is repelled by the defect.", "As the Fermi level rises through the gap, the defect's charge seems to go from +2 to +1, then −1. (+2/+1) isn't settled, and came out 0.90 eV above the valence-band top and 2.71 eV below the conduction-band bottom. (+1/−1) lies 1.39 eV above the valence-band top and 2.22 eV below the conduction-band bottom. It takes more than one electron at once (negative U), and there the charge 0 lies 0.34 eV higher.", "Counting from the valence-band top, the study from r²SCAN's energies, in the same gap, has (+2/+1) at 0.76 eV; (+1/0) unsettled at 0.93 eV; (0/−1) at 1.61 eV. That study's energy at a charge of 0 isn't plain r²SCAN's, whose self-interaction tends to spread a carrier. The trapped hole's energy is taken from its orbital, as calculated in the same structure without that carrier. Not all of that study's levels are settled.", "At a charge of −1, it has 6 O at 1.87 to 2.45 Å, where Mg had 6 O at 1.97 to 2.26 Å. At a charge of +1, it has 6 O at 1.99 to 2.20 Å, where Mg had 6 O at 1.97 to 2.26 Å, and two O have formed a bond of 1.52 Å. At a charge of +2, with one unpaired electron and 96% of the atoms' spin on two O, it has 6 O at 2.03 to 2.15 Å, where Mg had 6 O at 1.97 to 2.26 Å, and lies 0.4 Å off the site, and 2 O atoms have moved 0.7 Å off their sites, and two O have formed a bond of 1.34 Å.", "At a charge of +2, HSE06 leaves a force of 1.9 eV/Å, net of any in the perfect cell, on an atom, so that state might gain up to some tenths of an eV by relaxing. With self-interaction taken out, the study in r²SCAN traps a hole 1.61 eV from the valence-band top, at a charge of 0. Methods can differ by half an eV or more on such a carrier, even on one structure.", "HSE06 often makes so wide a gap too narrow, by a few tenths of an eV or, in the widest, by over 2 eV, so levels may lie further from one edge or both than is given, and one just inside the true gap may be missed."]}, "run_times": {"this_property": ["Our DFT code, r²SCAN single point (16 atoms, 48 k-points): 13 s on 4 vCPUs (Intel Xeon Platinum 8488C).", "Our DFT code, HSE06 single point with band energies (16 atoms, 81 k-points, bands at 3 k-points): 86 s on 16 vCPUs (AMD EPYC).", "Our DFT code, r²SCAN single point with band energies (16 atoms, 96 k-points, bands at 4 k-points): 8 s on 4 vCPUs (Intel Xeon 6975P-C).", "Our DFT code, r²SCAN DFPT Γ-point phonons, permittivity and Born charges with their ground state (16 atoms, 80 k-points, further k-points of its own for the field's response): 88 s on 4 vCPUs (Intel Xeon 6975P-C).", "pydefect, finite-size charge corrections, 25 runs: 2 to 4 s each on 4 vCPUs, summing to 64 s.", "Its runs, timed or not, include those on the perfect crystal, and the semilocal search for the defect's structures."]}}